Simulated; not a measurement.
{"formula": "ScNiP", "space_group": "P2_1/m", "property": "band gap", "method": {"name": "HSE06, without phonons or spin–orbit coupling", "program": "dft", "known_error": "In our tests HSE06 closed several narrow gaps, of up to 0.3 eV, and an optical one of 0.75 eV. A zero can also be false where the real crystal has a lower symmetry."}, "caution": "The crystal's structure or ground state is in some doubt; see the notes after the results.", "structure": {"cell": {"a": 6.235, "b": 3.739, "c": 10.663, "beta": 89.98}, "sites": [["Sc", "2e", 0.0187, 0.25, 0.1236], ["Sc", "2e", 0.1588, 0.25, 0.4226], ["Sc", "2e", 0.519, 0.25, 0.2051], ["Ni", "2e", 0.1444, 0.25, 0.7062], ["Ni", "2e", 0.5061, 0.25, 0.5888], ["Ni", "2e", 0.6435, 0.25, 0.9591], ["P", "2e", 0.2682, 0.25, 0.9232], ["P", "2e", 0.7331, 0.25, 0.4112], ["P", "2e", 0.7711, 0.25, 0.7491]], "relaxed_in": "r²SCAN", "starting_structure": "a calculated one from the Alexandria database"}, "values": {"band_gap_eV": 0.0}, "ground_state": {"method": "r²SCAN", "program": "dft", "energy_above_hull_meV_per_atom": 10, "band_gap_eV": 0.0, "magnetic_order": "none"}, "notes_on_the_results": {"notes": ["The valence and conduction bands overlap, by at least 0.34 eV.", "The remaining notes are on the crystal's structure and ground state.", "The crystal lies 10 meV per atom above another structure of this formula, one from the Materials Project in space group Pnma."]}, "run_times": {"this_property": ["HSE06 single point with band energies (18 atoms, 72 k-points, bands at 10 k-points): 41 s on 16 vCPUs (AMD EPYC)."]}}